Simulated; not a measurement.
{"formula": "Ra2NiBr6", "space_group": "P2_1/c", "property": "electric field gradients and quadrupole couplings", "method": {"name": "r²SCAN+U+rVV10 (U = 2.4 eV on Ni)", "program": "our DFT code", "known_error": "In our tests on 74 crystals, none a known magnet or with a U, 83 quadrupole couplings lay typically 10% from the measured ones, but small ones can be far off, and in four salts with nearly degenerate d orbitals Fe's Mössbauer splittings were mostly 1.6 to 3 times too large."}, "notes": ["The gradients are for atoms at rest. Vzz is the tensor's principal value of largest size. A coupling is the size of eQVzz/h, for the isotope's tabulated quadrupole moment Q (Stone, IAEA, INDC(NDS)-0833, 2021). A site's number counts its element's sites in the structure's order.", "The gradient at Ni is less sure than the known error says. In our repeats of gradients over 0.3 × 10²¹ V/m² that passed our other checks, our DFT code's and VASP's sizes differed by over a quarter at 17 of 48 sites of Ni and 12 of 44 of Ir, against 4% of all others.", "We haven't compared a gradient at Ra with measurement, so the known error doesn't cover it.", "The gradients are those of the magnetic state, whose order, uneven filling of the orbitals or slight distortion can give a site a gradient or an asymmetry that the structure's symmetry forbids. Where it makes a site's atoms differ, the largest is given. An NQR line leaves out the hyperfine field of that order, which would split it.", "The values leave out spin–orbit coupling.", "The remaining notes are on the crystal's structure and ground state.", "Nearly all the compounds of Ra from which the hull is built are copies of like elements' compounds, so a missing competing phase is likelier than usual.", "In our tests on five chlorides and bromides, the gap in r²SCAN with a U was up to 1.5 eV too narrow.", "r²SCAN+U+rVV10 can choose the wrong magnetic order, or give one to a crystal that really has none."], "caution": "Some of these results are doubtful; see the notes after them.", "values": {"sites": {"Ra": {"Vzz_1e21_V_per_m2": 9.36, "asymmetry": 0.43}, "Ni": {"Vzz_1e21_V_per_m2": 0.27, "asymmetry": 0.92, "isotope": "61Ni", "quadrupole_coupling_size_MHz": 1.06, "highest_NQR_line_MHz": 0.6}, "Br1": {"Vzz_1e21_V_per_m2": 8.48, "asymmetry": 0.15, "Vzz_axis": "towards a neighbouring Ni", "isotope": "79Br", "quadrupole_coupling_size_MHz": 63.3, "highest_NQR_line_MHz": 31.8}, "Br2": {"Vzz_1e21_V_per_m2": 9.28, "asymmetry": 0.58, "Vzz_axis": "towards a neighbouring Ni", "isotope": "79Br", "quadrupole_coupling_size_MHz": 69.2, "highest_NQR_line_MHz": 36.5}, "Br3": {"Vzz_1e21_V_per_m2": 8.61, "asymmetry": 0.55, "Vzz_axis": "towards a neighbouring Ni", "isotope": "79Br", "quadrupole_coupling_size_MHz": 64.2, "highest_NQR_line_MHz": 33.7}}}, "structure": {"cell": {"a": 7.272, "b": 7.321, "c": 12.644, "beta": 124.94}, "sites": [["Ra", "4e", 0.2615, 0.044, 0.7506], ["Ni", "2a", 0, 0, 0], ["Br", "4e", 0.1973, -0.0065, 0.2441], ["Br", "4e", 0.2339, 0.7224, 0.0221], ["Br", "4e", 0.3023, 0.2121, 0.0259]], "relaxed_in": "r²SCAN+U+rVV10 (U = 2.4 eV on Ni)", "starting_structure": "a guess, made by putting other elements into a known structure and scaling its cell"}, "ground_state": {"method": "r²SCAN+U+rVV10", "program": "our DFT code", "energy_above_hull_meV_per_atom": 13, "magnetic_order": "antiferromagnetic"}, "notes_on_the_results": {"notes": ["By Löwdin's projections, Br1's p orbital along the axis of Vzz holds 1.79 electrons, and the two across it 1.83 each on average; Br2's p orbital along the axis of Vzz holds 1.78 electrons, and the two across it 1.83 each on average; Br3's p orbital along the axis of Vzz holds 1.79 electrons, and the two across it 1.83 each on average. These counts move charge from anions to cations, so they compare only between sites with like neighbours, and to about 0.03 electron. In our tests an imbalance of under 0.2 electron followed the gradient poorly.", "Where the asymmetry is near 1, Vzz's sign and axis say little.", "The remaining notes are on the crystal's structure and ground state.", "The crystal's relaxation moved far from the starting structure."]}, "run_times": {"this_property": ["Our DFT code, r²SCAN+U+rVV10 single point with electric field gradients (18 atoms, 72 k-points, spin-polarised): 1.9 min on 16 vCPUs (Intel Xeon).", "Our DFT code, r²SCAN+U+rVV10 single point (18 atoms, 72 k-points, spin-polarised): 45 s on 16 vCPUs (AMD EPYC).", "Together these used 42 vCPU-minutes."]}}